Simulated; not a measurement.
{"formula": "La2MgCu3Zn4", "space_group": "P-4m2", "property": "plasma frequency and Fermi velocity", "method": {"name": "r²SCAN", "program": "The DFT code and BoltzTraP2 26.3.1", "known_error": "In our tests on 28 metals, its plasma frequencies missed the measured ones by 13% in the median and were mostly too high, most of all in the magnets Fe and FeSn, at 1.7 and 2.6 times the measured."}, "notes": ["BoltzTraP2 interpolated the bands from 275 irreducible k-points. The sums over the Fermi surface are at 300 K, without spin–orbit coupling. The plasma frequency is Drude's, unscreened. All electrons are taken to have one mean free path λ, which isn't calculated. Correlations that make electrons heavier are left out."], "values": {"plasma_frequency_eV": 4.98, "rms_fermi_velocity_1e5_m_per_s": 5.21, "resistivity_times_mean_free_path_1e-16_ohm_m2": 10.8, "lowest_plasma_frequency_eV": 4.32, "highest_plasma_frequency_eV": 5.27, "resistivity_times_mean_free_path_along_best_axis_1e-16_ohm_m2": 9.44, "resistivity_times_mean_free_path_along_worst_axis_1e-16_ohm_m2": 15.1}, "structure": {"cell": {"a": 4.12, "c": 11.294}, "sites": [["La", "2g", 0, 0.5, 0.2677], ["Mg", "1a", 0, 0, 0], ["Cu", "1b", 0.5, 0.5, 0], ["Cu", "2g", 0, 0.5, 0.6278], ["Zn", "1c", 0.5, 0.5, 0.5], ["Zn", "1d", 0, 0, 0.5], ["Zn", "2g", 0, 0.5, 0.8521]], "relaxed_in": "r²SCAN", "starting_structure": "a calculated one from the Alexandria database"}, "ground_state": {"method": "r²SCAN", "program": "dft", "energy_above_hull_meV_per_atom": 70, "magnetic_order": "none"}, "notes_on_the_results": {"notes": ["The plasma frequency is 5.27 eV in the ab plane and 4.32 along c, with a root mean square of 4.98. On their own k-mesh, these sums have 0.67 states per eV and atom at the Fermi level.", "The resistivity times λ is 9.44 × 10⁻¹⁶ Ω m² in the ab plane and 15.1 along c, with a harmonic mean of 10.8."]}, "run_times": {"this_property": ["r²SCAN single point with band energies (10 atoms, 256 k-points, bands at 50 k-points): 30 s on 4 vCPUs (AMD EPYC).", "r²SCAN single point with band energies, 4 runs (10 atoms, 256 k-points): from 15 s (bands at 115 k-points) to 33 s (bands at 320 k-points) on 16 vCPUs (AMD EPYC), summing to 98 s.", "BoltzTraP2, band interpolation and Boltzmann transport, 3 runs (10 atoms, 9 bands): from 5 s (50 irreducible k-points) to 6 s (115 irreducible k-points) on 4 vCPUs (Intel Xeon), summing to 16 s.", "Together these used 29 vCPU-minutes."]}}